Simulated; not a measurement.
{"formula": "PdGa2I6Br2", "space_group": "C2/m", "property": "electric field gradients and quadrupole couplings", "method": {"name": "r²SCAN+rVV10", "program": "dft", "known_error": "In our tests on 74 crystals, 83 quadrupole couplings of various elements lay typically 10% from the measured ones, and within 25% four times in five, though small ones can be far off."}, "notes": ["The gradients are for atoms at rest. Vzz is the tensor's principal value of largest size. A coupling is the size of eQVzz/h, for the isotope's tabulated quadrupole moment Q (Stone, IAEA, INDC(NDS)-0833, 2021). A site's number counts its element's sites in the structure's order.", "Spin–orbit coupling is left out, which can move the gradients at and beside I. In our tests it moved some heavy elements' by next to nothing, and Bi's in Bi₂Se₃ by over half.", "The remaining notes are on the crystal's structure and ground state.", "With spin–orbit coupling a gap in r²SCAN+rVV10 is usually too narrow, so it needn't be nearer the real one than the gap without."], "caution": "Some of these results are doubtful; see the notes after them.", "structure": {"cell": {"a": 13.191, "b": 8.091, "c": 7.578, "beta": 93.66}, "sites": [["Pd", "2a", 0, 0, 0], ["Ga", "4i", 0.214, 0, 0.3365], ["I", "4i", 0.1566, 0, 0.6466], ["I", "8j", 0.1186, 0.2308, 0.1464], ["Br", "4i", 0.3866, 0, 0.3155]], "relaxed_in": "r²SCAN+rVV10", "starting_structure": "a calculated one from the Open Quantum Materials Database"}, "values": {"sites": {"Pd": {"Vzz_1e21_V_per_m2": null}, "Ga": {"Vzz_1e21_V_per_m2": 6.29, "asymmetry": 0.81, "isotope": "69Ga", "quadrupole_coupling_size_MHz": 26.0, "highest_NQR_line_MHz": 14.3}, "I1": {"Vzz_1e21_V_per_m2": 65.1, "asymmetry": 0.06, "isotope": "127I", "quadrupole_coupling_size_MHz": 1084, "highest_NQR_line_MHz": 325}, "I2": {"Vzz_1e21_V_per_m2": -58.4, "asymmetry": 0.28, "isotope": "127I", "quadrupole_coupling_size_MHz": 971, "highest_NQR_line_MHz": 287}, "Br": {"Vzz_1e21_V_per_m2": 43.9, "asymmetry": 0.02, "Vzz_axis": "along a (towards a neighbouring Ga)", "isotope": "79Br", "quadrupole_coupling_size_MHz": 328, "highest_NQR_line_MHz": 164}}}, "ground_state": {"method": "r²SCAN+rVV10", "program": "dft", "energy_above_hull_meV_per_atom": 3, "magnetic_order": "none"}, "notes_on_the_results": {"notes": ["In 10²¹ V/m², Vzz comes out as −17.5 (asymmetry 0.05) at Pd. That isn't given as a value, since it's what is left of large parts that cancel, on which our codes have disagreed.", "By Löwdin's projections, Br's p orbital along the axis of Vzz holds 1.52 electrons, and the two across it 1.91 each on average. These counts move charge from anions to cations, so they compare only between sites with like neighbours, and to about 0.03 electron. In our tests such counts followed large changes of a gradient, but not always those of about 10%.", "Where the asymmetry is near 1, Vzz's sign and axis say little.", "The remaining notes are on the crystal's structure and ground state.", "In our tests on crystals of molecules, so narrow a gap in r²SCAN+rVV10 was typically 25 to 40% narrower than HSE06's."]}, "run_times": {"this_property": ["r²SCAN+rVV10 single point with electric field gradients (11 atoms, 5×5×5 k-mesh): 7 s on 16 vCPUs (AMD EPYC).", "r²SCAN+rVV10 single point (11 atoms, 5×5×5 k-mesh): 20 s on 16 vCPUs (Intel Xeon).", "Together these used 7.2 vCPU-minutes."]}}